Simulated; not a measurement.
{"formula": "CsCoCl3·2H2O", "space_group": "Pcca", "property": "band gap", "method": {"name": "HSE06, without phonons or spin–orbit coupling", "program": "dft", "known_error": "In our tests on 44 magnetic insulators of 3d metals, HSE06 missed the measured gap, mostly an edge of absorption, by 0.7 eV on average, and was usually too wide."}, "notes": ["Excitations within a partly filled d shell can absorb light far below this gap.", "Coordinates of k are in the reciprocal axes of the conventional cell.", "The remaining notes are on the crystal's structure and ground state.", "r²SCAN+U can choose the wrong magnetic order, or give one to a crystal that really has none."], "structure": {"cell": {"a": 8.841, "b": 7.208, "c": 11.461}, "sites": [["Cs", "4d", 0.25, 0, 0.1476], ["Co", "4c", 0, 0.4779, 0.25], ["O", "8f", 0.0653, 0.3097, 0.8652], ["H", "8f", 0.0201, 0.3162, 0.9429], ["H", "8f", 0.1748, 0.3025, 0.8777], ["Cl", "4e", 0.25, 0.5, 0.1521], ["Cl", "8f", 0.0868, 0.241, 0.389]], "relaxed_in": "r²SCAN+U (U = 2.3 eV on Co)", "starting_structure": "a calculated one from the Materials Cloud three-dimensional crystals database, as copied in the data set Massive Atomic Diversity"}, "values": {"band_gap_eV": 4.67, "gap_type": "indirect, but nearly direct", "valence_top_at": "zone-boundary point k = (0, 0.5, 0)", "conduction_bottom_at": "Γ", "least_direct_gap_eV": 4.69, "least_direct_gap_at": "zone-boundary point k = (0, 0.5, 0)", "sizes_of_the_largest_moments_within_atomic_spheres_μB": {"Co": 2.62}}, "measured": ["Measured: ordered moment 2.5 μB (for Co, neutron scattering)."], "ground_state": {"method": "r²SCAN+U", "program": "dft", "energy_above_hull_meV_per_atom": 0, "band_gap_eV": 3.58, "magnetic_order": "antiferromagnetic"}, "run_times": {"this_property": ["HSE06 single point with band energies (44 atoms, 8 k-points, bands at 4 k-points, spin-polarised): 94 s on 32 vCPUs (AMD EPYC)."]}}